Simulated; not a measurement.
{"kind": "the pinning of a ferroelectric domain wall by a point defect", "material": "PbTiO₃", "phase": "the tetragonal perovskite (P4mm), whose non-polar parent is cubic", "condition": "a bulk crystal with a and b held at SrTiO₃'s measured lattice constant (doi:10.1007/s002690000103) and c relaxed, as in an epitaxial film", "wall": "180° wall on (100)", "defect": "N in place of O, with a charge of −1", "site": "at (0, 0.5, 0.5) of the non-polar parent's cell", "method": "Plane-wave PAW DFT at 0 K, with no applied field and no zero-point energy, in our DFT code, whose builds are named with the runs below. The main method is r²SCAN+rVV10, on whose forces the structures were relaxed. The periodic cell has 180 sites and two walls, and is 35 Å long. Its vectors are held at the clean cell's, midway through a step. The defect repeats every 7.8 Å along the wall, one to 65 Å², and every energy is for that area. A uniform background balances its charge, with no correction. Its images make a charged sheet, whose field can attract a wall that is more polarisable than a domain. One wall was put at 4 places, 3.9 Å apart. At each, the defect began on its own site, wherever the switching had carried that, and its diffusion wasn't searched. Deep in a domain the defect lies 11.7 Å or more from either wall. Each time DFT relaxed it, the learned potential PET-MAD then relaxed 11 shaken copies, and DFT tried the lowest other forms that it found, and those from the wall's other places, if any. A wall's stated distance leaves out any slide or lean of under a fifth of a step. At its lowest place, the host's moves and any empty site count from a clean cell whose wall lies only about there, which can shift them by 0.1 Å or more. A climbing elastic band joins each place to the next. It began on the clean wall's path, and on another too where PET-MAD found a lower one from other orders of the moving rows. The wall was held flat, so that all the rows of atoms in one plane reverse together, and PET-MAD proposed the band's steps. A wall that moves row by row meets lower barriers. The values in r²SCAN, PBEsol, LDA and HSE06 are single points on the main method's structures, which tend to agree better than separate relaxations would. In one test such points' barriers in the LDA and HSE06 changed by 15 mJ/m² with the cell's length, or about a fifth of a typical 180° wall's. Our DFT code's energies are on a shifted 3×3×1 k-mesh, where the relaxations and the images of the bands had 2×2×1, at a cutoff of 540 eV (510 in HSE06). Its search for lower electronic states was on for each of those points, which were closed shells, without spin.", "numerical_checks": "For 55 cases in AlN, GaN and ZnO, a cell of 1.5 or 2 times the area, with longer columns, changed 54 bindings by 0.012 eV on average (7% of their mean size, and 0.15 eV at most, though some under 0.04 eV rose by half or more), and one by 0.22 eV, or 46% (GaN's N vacancy with a charge of +3, which took another form in the wider cell). But the barrier through the defect, less the clean wall's, fell in 46 of the 47 that have one, on average by about 100% of its mean size, and in nine enough to change its sign. For three defects in PbTiO₃, at 2.25 times the area, those two changes were 27% and 87%. For six at HfO₂'s Pbca wall, at twice the area, they were 7% and 104%, and for a charged vacancy the second changed sign. At another of HfO₂'s (010) walls three bindings fell by 8 to 38%, most for a charged vacancy that had held the wall partway through a step. So barriers, and such bindings, hold only for the cell that is named. Other walls of fluorites, and the niobates, hadn't been compared so. In 16 cases VASP's bindings on the same structures differed by 4% on average. Three times as many shaken copies changed none of 15 defects in AlN, HfO₂ and PbTiO₃ by over 1 meV, but shakes can miss a lower form altogether. Only fluorites can have had such starts, and the method says if they did. ", "series": ["The 180° wall on (100), in PbTiO₃, a bulk crystal with a and b held at SrTiO₃'s measured lattice constant (doi:10.1007/s002690000103) and c relaxed, as in an epitaxial film, with a defect at (0, 0.5, 0.5) of the non-polar parent's cell, in a supercell of 180 sites, changing the defect"], "lab_check": "No measured barrier or binding energy was found, nor any directly measured wall energy, so those are unchecked. The check on walls' widths was missed. In the main method PbTiO₃'s 90° wall has a width 2ξ of 3.5 Å, against 10 to 15 Å imaged at room temperature (65 to 77% less), and its energy of 70 mJ/m² is 40% above an estimate from those images (both as quoted in arXiv:cond-mat/0109257). Its 180° wall on SrTiO₃'s lattice goes from −90% to +90% in 1.4 cells, against 2 to 3 (arXiv:2209.01912). BaTiO₃'s 90° wall couldn't be compared, since its unstrained tetragonal phase is unstable at 0 K. PbTiO₃'s c/a is 1.086 in the main method and 1.167 in plain r²SCAN, against 1.064 at room temperature (2 and 10% more; doi:10.1107/S2052520616005114). Fe paired with an oxygen vacancy pins walls more than Nb does, as the hardening of PZT suggests (PMC5458888).", "frame": "The wall lies in the xy plane, with the domain A above it and B below, and a step moves it upwards, so that B grows. From the non-polar parent, A's cations are shifted against its anions towards +x, and B's towards −x, and at a 90° wall both towards +z as well. A row is a line of atoms along x.", "meanings": "The binding energy is how far the lowest of the wall's places lies below the defect deep in the domain that it prefers. It's about zero or negative for a defect that repels the wall. The highest climb is the largest rise from any place to a later one as the wall passes, where steps beyond those calculated are taken to have the clean barrier.", "binding_energy_eV": {"r²SCAN+rVV10": 0.036, "r²SCAN": 0.037, "PBEsol": 0.039, "LDA": 0.047, "HSE06": 0.042}, "energy_deep_in_B_less_that_deep_in_A_eV": {"r²SCAN+rVV10": 0.001, "r²SCAN": 0.001, "PBEsol": 0.001, "LDA": 0.001, "HSE06": 0.0}, "clean_wall's_barrier_eV": {"r²SCAN+rVV10": 0.335, "r²SCAN": 0.349, "PBEsol": 0.336, "LDA": 0.379, "HSE06": 0.417}, "barrier_of_the_step_through_the_defect_upwards_and_downwards_eV": {"r²SCAN+rVV10": [0.314, 0.289], "r²SCAN": [0.326, 0.301], "PBEsol": [0.322, 0.292], "LDA": [0.369, 0.332], "HSE06": [0.392, 0.362]}, "highest_climb_to_pass_the_defect_upwards_and_downwards_eV": {"r²SCAN+rVV10": [0.371, 0.371], "r²SCAN": [0.386, 0.385], "PBEsol": [0.376, 0.375], "LDA": [0.427, 0.426], "HSE06": [0.459, 0.459]}, "agreement": "The methods agree on the sign of the defect's binding energy to the wall, and span 23% of the largest value. The methods agree on the sign of the barrier of the step through the defect, as the mean of its two directions, less the clean wall's, and span 27% of the largest value. The methods agree on the sign of the highest climb to pass the defect, in the harder direction, less the clean wall's barrier, and span 23% of the largest value.", "as_the_wall_passes": {"states": ["defect deep in A", "wall 3.9 Å below the defect", "top of band 1", "wall 0.0 Å below the defect", "top of band 2", "wall 3.9 Å above the defect", "top of band 3", "wall 7.8 Å above the defect", "defect deep in B"], "energies_eV": {"r²SCAN+rVV10": [0.0, -0.016, 0.272, -0.036, 0.278, -0.011, 0.32, -0.002, 0.001], "r²SCAN": [0.0, -0.016, 0.284, -0.037, 0.29, -0.011, 0.333, -0.001, 0.001], "PBEsol": [0.0, -0.013, 0.278, -0.039, 0.284, -0.008, 0.323, -0.001, 0.001], "LDA": [0.0, -0.015, 0.314, -0.047, 0.322, -0.01, 0.364, 0.0, 0.001], "HSE06": [0.0, -0.017, 0.343, -0.042, 0.351, -0.012, 0.399, -0.001, 0.0]}}, "in_r²SCAN+rVV10": {"clean_wall_energy_mJ_per_m2": 177, "single_domain": {"lattice_Å": {"a": 3.905, "c": 4.133}, "tensile_stress_GPa": {"a": 1.4, "c": 0.0}, "change_of_polarisation_as_the_wall_passes_by_Berry_phases_µC_per_cm2": 180.6}, "deep_in_A": {"N in place of O": {"distances_to_the_nearest_counter_ions_Å": [1.92, 1.92, 2.46, 2.46, 3.17, 3.18], "Bader_charge": -1.49}, "furthest_move_of_a_host_atom": "Pb, by 0.09 Å"}, "deep_in_B": {"N in place of O": {"distances_to_the_nearest_counter_ions_Å": [1.92, 1.92, 2.46, 2.46, 3.18, 3.18], "Bader_charge": -1.49}, "furthest_move_of_a_host_atom": "Pb, by 0.09 Å"}, "at_the_lowest_of_the_wall's_places": {"N in place of O": {"distances_to_the_nearest_counter_ions_Å": [1.92, 1.92, 2.55, 2.56, 2.99, 3.01], "Bader_charge": -1.48}, "furthest_move_of_a_host_atom": "Pb, by 0.12 Å"}}, "from_the_last_filled_level_to_the_first_empty_one_on_the_k-mesh_deep_in_A_deep_in_B_and_at_the_lowest_place_eV": {"r²SCAN+rVV10": [2.21, 2.21, 2.26], "HSE06": [3.08, 3.08, 3.14], "with_the_walls_and_no_defect": {"r²SCAN+rVV10": 2.45, "HSE06": 3.34}}, "structure_in_r²SCAN+rVV10": {"about": "The atoms within 3.9 Å of the defect at the lowest of the wall's places, in Å from it.", "atoms": ["N 0.000 0.000 0.000", "Ti -0.163 0.137 -1.904", "Ti 0.168 0.138 1.906", "Pb -1.966 -1.624 0.057", "Pb 1.975 -1.622 -0.052", "O -0.117 -1.900 2.015", "O 0.120 -1.900 -2.018", "O -1.992 0.054 -1.976", "O 1.995 0.055 1.973", "O -0.123 2.034 2.001", "O 0.125 2.033 -2.006", "O -2.188 0.056 1.949", "O 2.192 0.054 -1.952", "Pb -2.006 2.220 0.054", "Pb 2.024 2.226 -0.042", "O 0.000 -3.898 -0.001"]}, "run_times": ["r²SCAN+rVV10 relaxation of the unit cell in our DFT code, with starts or steps proposed by the learned potential PET-MAD, and its Berry phases, 2 runs (5 atoms): 31 to 37 s each on 8 vCPUs (AMD EPYC).", "r²SCAN+rVV10 relaxations and elastic bands of a clean wall in our DFT code, with starts or steps proposed by the learned potential PET-MAD (45 atoms): 1,074 s on 8 vCPUs (AMD EPYC).", "r²SCAN+rVV10 single points in our DFT code, with a search for lower electronic states (45 atoms): 263 s on 8 vCPUs (AMD EPYC).", "r²SCAN+rVV10 relaxations and elastic bands of the clean wall in the defect's cell, in our DFT code, with starts or steps proposed by the learned potential PET-MAD (180 atoms): 1,959 s on 16 vCPUs (AMD EPYC).", "r²SCAN+rVV10 relaxations of the defect with the wall at one place, in our DFT code, with starts or steps proposed by the learned potential PET-MAD, 6 runs (180 atoms): 265 to 998 s each on 16 vCPUs (AMD EPYC, Intel Xeon).", "r²SCAN+rVV10 relaxations in our DFT code, where the defect's forms at the wall's places differed, from each other's: 5 s on 16 vCPUs (AMD EPYC).", "r²SCAN+rVV10 elastic bands of one step of the wall, in our DFT code, with starts or steps proposed by the learned potential PET-MAD, 3 runs (180 atoms): 756 to 2,462 s each on 16 vCPUs (AMD EPYC, Intel Xeon).", "r²SCAN+rVV10 single points in our DFT code, with a search for lower electronic states, 2 runs (180 atoms): 2,057 to 3,620 s each on 16 vCPUs (AMD EPYC, Intel Xeon 6975P-C).", "r²SCAN single points in our DFT code, with a search for lower electronic states, 2 runs (180 atoms): 1,977 to 2,959 s each on 16 vCPUs (AMD EPYC, Intel Xeon 6975P-C).", "PBEsol single points in our DFT code, with a search for lower electronic states, 2 runs (180 atoms): 1,152 to 1,201 s each on 16 vCPUs (Intel Xeon, Intel Xeon 6975P-C).", "LDA single points in our DFT code, with a search for lower electronic states, 2 runs (180 atoms): 327 to 2,545 s each on 16 vCPUs (AMD EPYC, Intel Xeon Platinum 8259CL).", "HSE06 single points in our DFT code, with a search for lower electronic states, 2 runs (180 atoms): 246 to 447 s each on one H100."]}